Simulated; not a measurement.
{"formula": "Ti6ZnGa2", "space_group": "C2/m", "property": "orbital make-up of the electronic states", "method": {"name": "r²SCAN, with Löwdin's projections of the states", "program": "our DFT code", "known_error": "In our tests on 61 crystals, our DFT code and VASP agreed within 0.05 eV on a centre and 1 point on a share nine times in ten, but another choice of orbitals often changes a share by 10 to 60% of itself, and typically moves a centre by 0.1 eV, or by 0.3 for an early metal's d and 0.7 for a metal's p."}, "notes": ["Our DFT code projects the states on free atoms' orbitals, made orthogonal by Löwdin's method, and our own script averages over energy, so counts and shares are approximate.", "A shell's centre is the mean energy of the middle 80% of its filled states, over all its element's atoms, and its marks are the means around their 10% and 90% points. Its count includes its share of the bonds, so a formally empty shell has one too.", "In our tests against measurement (in arXiv:1505.05245 and arXiv:2007.11150), r²SCAN put the d states of Zn and Cd 1.6 to 3.2 eV too high.", "Energies are from the Fermi level, and states are counted down to −17 eV. A shell may have gaps between its marks, so its centre is a mean and needn't be a level. Weight in a distant band can pull a mark far out, and the centre too.", "Densities of states are of both spins, and are converged to about 5%, except beside narrow peaks and in dips. Those at the Fermi level are averaged over about 0.1 eV, so beside a steep edge they take in its tail.", "The rest of the states lies in shells that aren't named, such as most elements' outer s, or in no orbital, as between the atoms. Most metals' empty p shells aren't projected on, so their neighbours' counts and shares take in part of that weight."], "values": {"filled_shells": {"Ti 3d": {"electrons_per_atom": 2.9, "centre_eV": -1.27, "lower_mark_eV": -3.3, "upper_mark_eV": -0.3}, "Zn 3d": {"electrons_per_atom": 9.9, "centre_eV": -7.44, "lower_mark_eV": -7.6, "upper_mark_eV": -7.2}, "Ga 4s": {"electrons_per_atom": 1.2, "centre_eV": -6.62, "lower_mark_eV": -8.6, "upper_mark_eV": -2.9}, "Ga 4p": {"electrons_per_atom": 2.7, "centre_eV": -2.59, "lower_mark_eV": -6.0, "upper_mark_eV": -0.7}}, "states_at_the_fermi_level_per_eV_per_atom": 0.73, "mean_states_per_eV_per_atom_in_ranges_from_the_fermi_level": {"−1.5 to 0 eV": 1.05, "−0.3 to 0 eV": 0.89, "0 to 0.3 eV": 0.71, "0 to 1.5 eV": 1.11}, "shares_at_the_fermi_level_percent": {"Ti 3d": 86, "Ga 4p": 7, "the rest": 7}, "states_at_the_fermi_level_per_eV_per_atom_of_its_element": {"Ti 3d": 0.94, "Zn 3d": 0.01, "Ga 4s": 0.013, "Ga 4p": 0.21}}, "structure": {"cell": {"a": 13.29, "b": 3.006, "c": 7.469, "beta": 99.78}, "sites": [["Ti", "4i", 0.1581, 0, 0.606], ["Ti", "4i", 0.3372, 0, 0.0572], ["Ti", "4i", 0.4817, 0, 0.6767], ["Zn", "2a", 0, 0, 0], ["Ga", "4i", 0.1777, 0, 0.2499]], "relaxed_in": "r²SCAN", "starting_structure": "a calculated one from the Alexandria database"}, "ground_state": {"method": "r²SCAN", "program": "our DFT code", "energy_above_hull_meV_per_atom": 77, "magnetic_order": "none"}, "notes_on_the_results": {"notes": ["Within 1.5 eV of the Fermi level the density of states, per eV and atom and averaged over about 0.1 eV, is highest (1.41) at +0.85 eV. Within 1.5 eV of the Fermi level it is lowest (0.71) at +0.10 eV."]}, "run_times": {"this_property": ["Our DFT code, r²SCAN single point with density of states (9 atoms, 720 k-points, 4,356-point k-mesh for the density of states): 61 s on 16 vCPUs (AMD EPYC)."]}}